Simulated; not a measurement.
{"formula": "Sr8AgSn2", "space_group": "C2/m", "property": "Bader charges", "method": {"name": "r²SCAN, with Bader's analysis of the density", "program": "our DFT code", "known_error": "In our tests on over 100 crystals, our DFT code's and VASP's mean charges of an element differed by 0.01 e in the median, and by about 0.3 e at most, in perchlorates, where our DFT code's match a calculation with all the electrons."}, "notes": ["Sites are numbered by element in the order of the structure's list, and are given only where an element's atoms differ by 0.05 e or more.", "A range is over the atoms of one site, which the magnetic order or its distortion makes unlike.", "A Bader charge is not an oxidation state: in a salt it's usually smaller, and in an alloy it also counts how the atoms share the space.", "Our own script averages the atoms' charges, and gives any maximum of the density on a bond between two like atoms of a non-metal or metalloid to those atoms.", "Electrons between the atoms, as in an electride, count as an atom's unless the density has a maximum there.", "The values leave out spin–orbit coupling."], "caution": "The crystal's structure or ground state is in some doubt; see the notes after the results.", "values": {"mean_charges_e": {"Sr": 1.02, "Ag": -2.87, "Sn": -2.66}, "charges_of_unlike_sites_e": {"Sr1": {"from": 0.86, "to": 0.94}, "Sr2": 1.18, "Sr3": 1.07, "Sr4": {"from": 0.92, "to": 0.97}}, "mean_basin_volumes_Å3": {"Sr": 29.7, "Ag": 71.8, "Sn": 67.3}}, "structure": {"cell": {"a": 21.086, "b": 5.535, "c": 7.849, "beta": 104.15}, "sites": [["Sr", "4i", 0.0932, 0, 0.4432], ["Sr", "4i", 0.1598, 0, 0.9629], ["Sr", "4i", 0.2884, 0, 0.6891], ["Sr", "4i", 0.4671, 0, 0.206], ["Ag", "2a", 0, 0, 0], ["Sn", "4i", 0.3092, 0, 0.2772]], "relaxed_in": "r²SCAN", "starting_structure": "a calculated one from the Alexandria database"}, "ground_state": {"method": "r²SCAN", "program": "our DFT code", "energy_above_hull_meV_per_atom": null, "magnetic_order": "ferromagnetic", "kind_of_order_is_decided_in_this_method": false}, "notes_on_the_results": {"notes": ["The remaining notes are on the crystal's structure and ground state.", "DFT often gives a metal weak moments that the real one lacks, so this one's may not be real.", "In its magnetic order, a distortion shifts atoms by up to 0.07 Å, which is averaged out in the structure that is given."]}, "run_times": {"this_property": ["Our DFT code, r²SCAN single point with Bader charges (11 atoms, 200 k-points, spin-polarised): 92 s on 16 vCPUs (Intel Xeon)."]}}